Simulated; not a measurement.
{"material": "amorphous SiO₂/largely crystalline HfO₂ with an oxide layer of 75% La and 25% B", "family": "dipole layers between amorphous silica and largely crystalline hafnia", "design": {"dopant": "B", "codopant": "La", "share": 75}, "added_cations_1e14_per_cm2": {"B": 1.81, "La": 5.44}, "method": "Learned potentials made this structure. NEP89 quenched the two films, and PET-MAD relaxed them, and then, with every mass set to 25 u, melted the middle of the stack at 5000 K, held it at 3200 K for 4.5 ps, cooled it to 1400 K in 9 ps and then to 100 K, and relaxed it. r²SCAN at 500 eV (PAW, Γ point, dipole correction) then relaxed it for up to 12 steps, towards 0.12 eV/Å. Atoms tagged 0 stayed where the potentials put them, and those tagged 2 moved as one body. The undoped stacks' and crystalline oxides' values were calculated beforehand in the DFT code, with the same PAW files. A threshold shift is the vacuum step of a blank, which is the same stack with a layer of HfO₂, less this stack's.", "check_against_measurements": "This method missed its check: for six elements, differences between mean shifts were 0.32 V off, where 0.25 was allowed and predicting no change gives 0.44. That supports a large change's direction, and not its size. The other quantities are unchecked.", "limits": "There is no silicon channel, gate metal or fixed charge, and the layer was put at the interface by hand. The potentials have no explicit long-range electrostatics. PET-MAD's energies favour large dipoles more than r²SCAN's do, so it probably exaggerates differences between layers. The slab's free faces can set its gap. The melt's height is fixed by an assumed volume for each oxide, which the added thickness mostly repeats.", "note": "This is one small glass. Its step scatters from glass to glass by 0.6 to 1.2 V, depending on the layer, so only the mean of many is a prediction. A state's shares are as the DFT code divides it among the atoms, and another division would give other shares.", "zero_of_the_shifts": "The blank only adds HfO₂ to HfO₂, which should shift nothing, yet its vacuum step lies 0.26 ± 0.05 V from that of the stack with no layer, for an unknown cause. So the zero of these shifts is unsure by about that much, and those from the blank were mostly more negative than the measured ones.", "threshold_shift_of_all_cells_V": {"mean": -0.609, "standard_error": 0.068, "cells": 127, "mean_from_the_stack_with_no_layer": -0.345}, "r2SCAN": {"vacuum_step_hafnia_less_silica_eV": -1.005, "slab_gap_eV": 4.259, "highest_filled_state_shares": {"O": 0.96, "Si": 0.0, "Hf": 0.04, "B": 0.0, "La": 0.0}, "lowest_empty_state_shares": {"O": 0.09, "Si": 0.0, "Hf": 0.05, "B": 0.0, "La": 0.86}, "threshold_shift_V": -0.012, "largest_force_left_eV_per_angstrom": 0.099, "dopants": {"B": {"effective_coordination_number": 2.98, "oxygen_bond_angstrom": 1.374, "share_of_its_oxygens_on_Si": 0.17, "share_of_its_oxygens_on_Hf": 0.33}, "La": {"effective_coordination_number": 6.2, "oxygen_bond_angstrom": 2.476, "share_of_its_oxygens_on_Si": 0.34, "share_of_its_oxygens_on_Hf": 0.69}}, "Si_O_Si_bridges": 41, "oxygens_on_one_Si": 15, "O_O_bonds": 0}, "structure_from_the_learned_potentials": {"cell_angstrom": [10.5, 10.5, 29.0], "elements": "O Si O O O Si Si Si Si O O Si O O O O Si O O O O O O Si O Si O O O O O Si O O O O Si O O Si O O Si O Si Si O O O Si Si Si Si O Si Si O Si O O O Si Si O O O O O O O O O O Hf O O O Hf Hf Hf O O O Hf O O O O Hf Hf Hf Hf O Hf Hf O O O O O Hf Hf O O O Hf Hf Hf O O O O O O O Hf O O O O O O O Hf O O Hf Hf Hf O O Hf O O O O Hf O O O O O O Hf B O O La O La O O La O La O La O B O O La O O", "tags": "10011101111111000001100011010111011110101011100001010001110100000111000122221112212121111111212211222121222122221112111221121212211122112211221211111111111111111111", "positions_angstrom": [[2.515, 9.319, 12.261], [4.524, 10.298, 5.676], [1.972, 4.996, 6.222], [3.249, 10.304, 9.809], [9.22, 1.883, 11.423], [0.248, 1.956, 11.98], [3.104, 3.962, 6.792], [9.85, 6.871, 12.021], [2.635, 9.737, 13.857], [1.086, 8.82, 9.99], [8.834, 5.83, 12.708], [8.447, 9.312, 13.325], [1.135, 0.78, 11.218], [7.098, 4.428, 10.631], [4.598, 0.019, 7.314], [3.506, 0.895, 5.013], [0.924, 6.164, 6.688], [7.426, 4.479, 6.069], [9.435, 8.549, 8.386], [0.762, 6.057, 12.389], [3.123, 0.749, 13.992], [1.912, 10.171, 6.618], [0.801, 6.593, 8.257], [9.848, 1.529, 6.02], [9.681, 8.384, 12.64], [2.36, 8.047, 18.603], [3.828, 8.836, 5.452], [6.681, 1.75, 10.753], [4.62, 3.964, 6.125], [0.179, 1.956, 13.575], [4.641, 6.26, 9.788], [0.094, 7.737, 9.227], [3.237, 8.404, 7.971], [4.622, 3.615, 10.456], [3.452, 3.609, 15.502], [2.467, 5.185, 10.545], [1.982, 9.932, 10.819], [7.57, 10.186, 7.27], [5.852, 10.476, 15.382], [2.565, 8.672, 6.496], [7.5, 8.132, 13.971], [9.697, 3.078, 6.427], [6.066, 3.215, 11.137], [6.28, 7.509, 11.389], [5.847, 7.365, 9.867], [2.15, 1.126, 5.896], [9.974, 0.565, 7.334], [9.91, 5.659, 6.304], [6.497, 2.114, 6.657], [3.832, 4.87, 9.738], [7.138, 0.727, 6.086], [8.052, 0.86, 10.981], [8.919, 4.444, 6.775], [8.658, 4.427, 8.394], [4.135, 9.626, 8.599], [7.289, 4.98, 9.097], [5.416, 8.812, 9.231], [1.656, 4.781, 11.846], [6.092, 4.233, 8.272], [7.802, 10.214, 12.108], [2.488, 2.455, 6.792], [8.942, 10.105, 8.152], [6.124, 3.7, 6.728], [1.508, 7.546, 6.014], [8.492, 1.073, 5.241], [7.068, 6.585, 9.039], [8.555, 0.189, 9.604], [9.825, 6.926, 10.404], [3.309, 4.565, 8.258], [6.03, 0.002, 5.14], [0.724, 1.404, 5.163], [0.772, 3.463, 11.563], [3.64, 2.676, 22.169], [5.39, 3.792, 22.45], [0.143, 5.202, 21.968], [5.383, 5.163, 23.919], [7.742, 5.468, 15.219], [6.864, 10.44, 19.8], [8.97, 3.12, 18.254], [7.143, 1.209, 23.56], [7.141, 10.452, 21.978], [9.597, 6.937, 19.728], [1.889, 10.413, 23.932], [7.995, 7.285, 15.766], [7.138, 7.926, 22.161], [5.387, 9.2, 20.375], [9.041, 4.115, 20.198], [7.541, 1.632, 18.72], [4.874, 9.1, 16.476], [5.674, 2.861, 18.633], [0.24, 5.385, 19.875], [1.691, 2.689, 18.562], [3.628, 5.203, 21.969], [7.357, 0.714, 16.602], [8.894, 3.791, 22.453], [8.887, 5.166, 23.92], [8.108, 7.453, 17.767], [2.957, 7.221, 17.118], [8.896, 10.413, 23.93], [5.391, 10.414, 23.933], [5.388, 9.044, 22.46], [3.635, 10.393, 19.892], [3.637, 10.452, 21.976], [10.087, 6.986, 15.591], [0.143, 2.676, 22.171], [3.634, 6.454, 23.554], [1.891, 3.793, 22.457], [9.491, 8.636, 18.528], [0.142, 10.454, 21.972], [0.136, 7.928, 22.164], [5.394, 2.356, 23.98], [1.883, 7.606, 23.983], [8.598, 9.415, 20.131], [3.749, 3.841, 18.318], [5.386, 4.077, 20.352], [3.642, 1.207, 23.56], [5.909, 7.487, 16.191], [2.091, 6.527, 19.375], [8.66, 2.344, 16.325], [1.893, 2.356, 23.987], [5.388, 7.604, 23.982], [2.087, 6.033, 14.783], [2.398, 1.892, 16.795], [7.135, 6.456, 23.549], [6.297, 9.913, 17.868], [7.133, 5.202, 21.964], [3.687, 5.194, 19.87], [8.888, 9.044, 22.456], [0.142, 1.205, 23.56], [3.528, 9.308, 18.106], [1.876, 4.043, 20.268], [1.498, 7.695, 15.723], [7.144, 2.677, 22.166], [8.884, 7.606, 23.981], [8.968, 10.053, 17.191], [2.181, 8.917, 20.09], [1.886, 9.044, 22.457], [3.636, 7.927, 22.17], [5.216, 1.258, 19.771], [10.46, 1.776, 18.316], [1.887, 5.164, 23.93], [8.892, 2.357, 23.987], [1.194, 9.418, 14.646], [0.136, 6.458, 23.554], [2.316, 3.005, 15.945], [2.398, 1.36, 19.718], [2.686, 4.499, 13.066], [4.876, 2.066, 14.47], [0.936, 8.43, 17.746], [0.107, 0.957, 15.671], [1.05, 3.421, 15.692], [5.953, 3.386, 12.734], [10.023, 4.717, 14.581], [5.793, 2.229, 16.718], [7.196, 6.056, 19.693], [3.5, 8.745, 14.881], [6.491, 5.952, 12.948], [4.955, 6.337, 18.896], [3.09, 5.407, 14.037], [7.119, 4.253, 18.188], [8.769, 10.305, 14.565], [4.609, 5.53, 16.589], [0.145, 4.384, 18.138], [4.394, 5.747, 14.203]]}, "structure_after_r2SCAN": {"cell_angstrom": [10.5, 10.5, 29.0], "elements": "O Si O O O Si Si Si Si O O Si O O O O Si O O O O O O Si O Si O O O O O Si O O O O Si O O Si O O Si O Si Si O O O Si Si Si Si O Si Si O Si O O O Si Si O O O O O O O O O O Hf O O O Hf Hf Hf O O O Hf O O O O Hf Hf Hf Hf O Hf Hf O O O O O Hf Hf O O O Hf Hf Hf O O O O O O O Hf O O O O O O O Hf O O Hf Hf Hf O O Hf O O O O Hf O O O O O O Hf B O O La O La O O La O La O La O B O O La O O", "tags": "10011101111111000001100011010111011110101011100001010001110100000111000122221112212121111111212211222121222122221112111221121212211122112211221211111111111111111111", "positions_angstrom": [[2.555, 9.25, 12.135], [4.524, 10.298, 5.676], [1.972, 4.996, 6.222], [3.242, 10.343, 9.765], [9.229, 1.92, 11.334], [0.26, 2.001, 11.881], [3.104, 3.962, 6.792], [9.934, 6.868, 12.006], [2.703, 9.595, 13.736], [1.079, 8.85, 9.925], [8.936, 5.82, 12.696], [8.514, 9.303, 13.245], [1.142, 0.786, 11.182], [7.113, 4.459, 10.61], [4.598, 0.019, 7.314], [3.506, 0.895, 5.013], [0.924, 6.164, 6.688], [7.426, 4.479, 6.069], [9.435, 8.549, 8.386], [0.86, 6.077, 12.346], [3.092, 0.63, 13.921], [1.912, 10.171, 6.618], [0.801, 6.593, 8.257], [9.848, 1.529, 6.02], [9.764, 8.414, 12.559], [2.721, 7.795, 18.406], [3.828, 8.836, 5.452], [6.689, 1.761, 10.688], [4.62, 3.964, 6.125], [0.174, 2.045, 13.475], [4.702, 6.269, 9.768], [0.094, 7.74, 9.213], [3.237, 8.404, 7.971], [4.642, 3.638, 10.448], [3.698, 3.511, 15.262], [2.498, 5.258, 10.481], [1.98, 9.939, 10.756], [7.57, 10.186, 7.27], [6.034, 10.298, 15.104], [2.565, 8.672, 6.496], [7.648, 8.095, 13.918], [9.697, 3.078, 6.427], [6.094, 3.229, 11.101], [6.377, 7.534, 11.332], [5.898, 7.386, 9.83], [2.15, 1.126, 5.896], [9.974, 0.565, 7.334], [9.91, 5.659, 6.304], [6.497, 2.114, 6.657], [3.869, 4.898, 9.715], [7.138, 0.727, 6.086], [8.062, 0.881, 10.942], [8.919, 4.444, 6.775], [8.658, 4.427, 8.394], [4.135, 9.626, 8.599], [7.294, 5.001, 9.071], [5.422, 8.824, 9.216], [1.706, 4.791, 11.764], [6.092, 4.233, 8.272], [7.831, 10.234, 12.071], [2.488, 2.455, 6.792], [8.942, 10.105, 8.152], [6.124, 3.7, 6.728], [1.508, 7.546, 6.014], [8.492, 1.073, 5.241], [7.094, 6.604, 8.971], [8.561, 0.183, 9.592], [9.856, 6.915, 10.392], [3.309, 4.565, 8.258], [6.03, 0.002, 5.14], [0.724, 1.404, 5.163], [0.783, 3.501, 11.443], [4.045, 2.392, 21.928], [5.795, 3.508, 22.21], [0.548, 4.918, 21.728], [5.789, 4.879, 23.679], [7.83, 5.311, 15.122], [7.244, 10.163, 19.51], [9.335, 2.84, 18.073], [7.548, 0.925, 23.319], [7.546, 10.169, 21.737], [9.952, 6.648, 19.442], [2.294, 10.129, 23.691], [8.216, 7.114, 15.637], [7.543, 7.642, 21.92], [5.783, 8.93, 20.122], [9.434, 3.838, 19.991], [7.91, 1.388, 18.517], [5.108, 8.928, 16.235], [6.064, 2.6, 18.395], [0.624, 5.128, 19.653], [2.076, 2.445, 18.343], [4.034, 4.919, 21.728], [7.681, 0.481, 16.252], [9.299, 3.507, 22.212], [9.292, 4.882, 23.68], [8.292, 7.259, 17.624], [3.289, 7.001, 16.91], [9.301, 10.13, 23.689], [5.796, 10.13, 23.692], [5.793, 8.76, 22.22], [4.032, 10.143, 19.668], [4.042, 10.168, 21.736], [10.275, 6.825, 15.534], [0.548, 2.392, 21.93], [4.039, 6.17, 23.313], [2.296, 3.51, 22.216], [9.806, 8.363, 18.286], [0.547, 10.17, 21.732], [0.542, 7.644, 21.923], [5.799, 2.072, 23.739], [2.288, 7.323, 23.743], [8.979, 9.148, 19.892], [4.135, 3.586, 18.083], [5.776, 3.814, 20.108], [4.047, 0.923, 23.319], [6.124, 7.324, 15.958], [2.456, 6.262, 19.163], [9.004, 2.174, 16.126], [2.298, 2.072, 23.746], [5.793, 7.32, 23.741], [2.174, 5.799, 14.697], [2.756, 1.727, 16.534], [7.54, 6.173, 23.308], [6.59, 9.73, 17.556], [7.538, 4.918, 21.724], [4.066, 4.919, 19.635], [9.294, 8.76, 22.216], [0.548, 0.921, 23.32], [3.83, 9.106, 17.886], [2.264, 3.77, 20.038], [1.718, 7.49, 15.601], [7.55, 2.393, 21.926], [9.289, 7.322, 23.74], [9.261, 9.79, 16.97], [2.588, 8.641, 19.902], [2.291, 8.76, 22.216], [4.041, 7.643, 21.929], [5.602, 0.991, 19.535], [10.854, 1.507, 18.046], [2.292, 4.88, 23.69], [9.297, 2.073, 23.746], [1.291, 9.207, 14.527], [0.542, 6.174, 23.313], [2.595, 2.865, 15.728], [2.78, 1.095, 19.467], [2.763, 4.391, 12.92], [5.027, 1.825, 14.302], [1.274, 8.192, 17.598], [0.44, 0.838, 15.524], [1.315, 3.235, 15.519], [6.038, 3.355, 12.7], [10.158, 4.465, 14.469], [6.138, 2.024, 16.457], [7.56, 5.772, 19.485], [3.634, 8.611, 14.692], [6.57, 5.95, 12.871], [5.307, 6.09, 18.675], [3.193, 5.242, 13.935], [7.506, 3.995, 17.965], [8.822, 10.34, 14.468], [5.023, 5.299, 16.381], [0.519, 4.11, 17.942], [4.475, 5.685, 14.042]]}, "run_times": ["melt and quench of 2 cells with the learned potential PET-MAD, 64 runs (164 atoms): 2,073 to 5,187 s each on 4 vCPUs (AMD EPYC, Intel Xeon).", "r²SCAN relaxation, 127 runs (164 atoms): 141 to 1,256 s each on 16 vCPUs (AMD EPYC, Intel Xeon).", "HSE06 single point, 4 runs (164 atoms): 614 to 1,033 s each on 16 vCPUs (Intel Xeon)."]}